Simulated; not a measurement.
{"formula": "CuAg2ZnGa", "space_group": "Imm2", "property": "orbital make-up of the electronic states", "method": {"name": "r²SCAN, with Löwdin's projections of the states", "program": "our DFT code", "known_error": "In our tests on 61 crystals, our DFT code and VASP agreed within 0.05 eV on a centre and 1 point on a share nine times in ten, but another choice of orbitals often changes a share by 10 to 60% of itself, and typically moves a centre by 0.1 eV, or by 0.3 for an early metal's d and 0.7 for a metal's p."}, "notes": ["Our DFT code projects the states on free atoms' orbitals, made orthogonal by Löwdin's method, and our own script averages over energy, so counts and shares are approximate.", "A shell's centre is the mean energy of the middle 80% of its filled states, over all its element's atoms, and its marks are the means around their 10% and 90% points. Its count includes its share of the bonds, so a formally empty shell has one too.", "In our tests against measurement (in arXiv:1505.05245 and arXiv:2007.11150), r²SCAN put the d states of Zn and Cd 1.6 to 3.2 eV too high.", "Energies are from the Fermi level, and states are counted down to −12 eV, or −17 for Zn 3d, Ga 4s and Ga 4p. A shell may have gaps between its marks, so its centre is a mean and needn't be a level. Weight in a distant band can pull a mark far out, and the centre too.", "Densities of states are of both spins, and are converged to about 5%, except beside narrow peaks and in dips. Those at the Fermi level are averaged over about 0.1 eV, so beside a steep edge they take in its tail."], "caution": "Some of these results are doubtful; see the notes after them.", "structure": {"cell": {"a": 2.842, "b": 4.241, "c": 12.855}, "sites": [["Cu", "2a", 0, 0, 0], ["Ag", "2b", 0, 0.5, 0.3133], ["Ag", "2b", 0, 0.5, 0.6845], ["Zn", "2b", 0, 0.5, 0.1037], ["Ga", "2b", 0, 0.5, 0.9005]], "relaxed_in": "r²SCAN", "starting_structure": "a calculated one from the Alexandria database"}, "values": {"filled_shells": {"Cu 3d": {"electrons_per_atom": 9.8, "centre_eV": -3.08, "lower_mark_eV": -4.2, "upper_mark_eV": -2.3}, "Ag 4d": {"electrons_per_atom": 9.8, "centre_eV": -5.3, "lower_mark_eV": -6.6, "upper_mark_eV": -3.9}, "Zn 3d": {"electrons_per_atom": 10.0, "centre_eV": -7.7, "lower_mark_eV": -7.9, "upper_mark_eV": -7.0}, "Ga 4s": {"electrons_per_atom": 1.4, "centre_eV": -6.51, "lower_mark_eV": -9.6, "upper_mark_eV": -1.5}, "Ga 4p": {"electrons_per_atom": 2.7, "centre_eV": -3.61, "lower_mark_eV": -7.6, "upper_mark_eV": -0.6}}, "states_at_the_fermi_level_per_eV_per_atom": 0.26, "mean_states_per_eV_per_atom_in_ranges_from_the_fermi_level": {"−1.5 to 0 eV": 0.29, "−0.3 to 0 eV": 0.28, "0 to 0.3 eV": 0.23, "0 to 1.5 eV": 0.24}, "shares_at_the_fermi_level_percent": {"Ga 4p": 32, "Ag 4d": 7, "Cu 3d": 7, "Ga 4s": 5, "the rest": 47}, "states_at_the_fermi_level_per_eV_per_atom_of_its_element": {"Cu 3d": 0.091, "Ag 4d": 0.048, "Zn 3d": 0.006, "Ga 4s": 0.069, "Ga 4p": 0.42}}, "ground_state": {"method": "r²SCAN", "program": "our DFT code", "energy_above_hull_meV_per_atom": 73, "magnetic_order": "none"}, "notes_on_the_results": {"notes": ["Within 1.5 eV of the Fermi level the density of states, per eV and atom and averaged over about 0.1 eV, is highest (0.34) at −1.25 eV. Within 1.5 eV of the Fermi level it is lowest (0.22) at +0.25 eV.", "The rest of the states lies in shells that aren't named, such as most elements' outer s, or in no orbital, as between the atoms. At the Fermi level it is so large that the named shells are a poor description. Most metals' empty p shells aren't projected on, so their neighbours' counts and shares take in part of that weight."]}, "run_times": {"this_property": ["Our DFT code, r²SCAN single point with density of states (5 atoms, 13×13×13 k-mesh, 24×24×24 k-mesh for the density of states): 62 s on 16 vCPUs (AMD EPYC)."]}}